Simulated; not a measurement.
{"formula": "Fr2LiGdAt6", "space_group": "Fm-3m", "property": "band gap", "method": {"name": "HSE06, without phonons or spin–orbit coupling, but for the values that name the coupling", "program": "dft", "known_error": "We have no test against measurement on compounds of At, and in our tests on ten ionic halides to which it gave 4 to 6 eV, HSE06 was 1.1 to 2.6 eV narrower than the measured band gap."}, "notes": ["Whether the gap is direct is judged in the zone of the magnetic cell, which is twice as large as the crystal's primitive cell and folds its bands.", "That is with the moments along c, and is only an estimate, since a magnet's band edges may be other states in the two methods.", "The remaining notes are on the crystal's structure and ground state.", "Nearly all the compounds of At and Fr from which the hull is built are copies of like elements' compounds, so a missing competing phase is likelier than usual.", "Spin–orbit coupling, left out unless a result names it, is strong in At. In our r²SCAN tests it raised four astatides' formation energies by 0.2 eV per At atom, lowered KAtF₄'s by as much, and narrowed the astatides' gaps by up to 0.9 eV.", "r²SCAN+rVV10 can choose the wrong magnetic order, or give one to a crystal that really has none."], "caution": "The crystal's structure or ground state is in some doubt; see the notes after the results.", "structure": {"cell": {"a": 12.26}, "sites": [["Fr", "8c", 0.25, 0.25, 0.25], ["Li", "4a", 0, 0, 0], ["Gd", "4b", 0.5, 0.5, 0.5], ["At", "24e", 0.2462, 0, 0]], "relaxed_in": "r²SCAN+rVV10", "starting_structure": "a guess, made by putting other elements into another crystal's structure, with its cell estimated from like compounds, by learned potentials and a fit to DFT's volumes"}, "values": {"band_gap_eV": 3.36, "gap_type": "direct", "least_direct_gap_eV": 3.36, "band_gap_with_spin_orbit_eV": 2.74}, "ground_state": {"method": "r²SCAN+rVV10", "program": "dft", "energy_above_hull_meV_per_atom": 5, "band_gap_eV": 2.12, "band_gap_with_spin_orbit_eV": 1.5, "magnetic_order": "antiferromagnetic", "kind_of_order_is_decided_in_this_method": false}, "notes_on_the_results": {"notes": ["The gap with spin–orbit coupling is HSE06's, less the 0.62 eV that the coupling takes from the gap in r²SCAN+rVV10 on this structure.", "The remaining notes are on the crystal's structure and ground state.", "The magnetic order is undecided, since the lowest states are too close to rank with confidence. The spins lie 8.7 Å or more apart and hardly couple, so they would be paramagnetic at all but the lowest temperatures.", "The ground state's band edges weren't searched for again with spin–orbit coupling, so its gap with that may be too wide."]}, "run_times": {"this_property": ["HSE06 single point (20 atoms, 4 k-points, spin-polarised): 52 s on 32 vCPUs (Intel Xeon)."]}}